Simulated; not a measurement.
{"formula": "Ni12GaSn3", "space_group": "P4/mmm", "property": "electric field gradients and quadrupole couplings", "method": {"name": "r²SCAN", "program": "our DFT code", "known_error": "In our tests on 74 crystals, none a known magnet or with a U, 83 quadrupole couplings lay typically 10% from the measured ones, but small ones can be far off, and in four salts with nearly degenerate d orbitals Fe's Mössbauer splittings were mostly 1.6 to 3 times too large."}, "notes": ["The gradients are for atoms at rest. Vzz is the tensor's principal value of largest size. A coupling is the size of eQVzz/h, for the isotope's tabulated quadrupole moment Q (Stone, IAEA, INDC(NDS)-0833, 2021). A site's number counts its element's sites in the structure's order.", "Spin–orbit coupling is left out, which can move the gradients at and beside Sn. In our tests it moved some heavy elements' by next to nothing, and Bi's in Bi₂Se₃ by over half.", "The gradients are those of the magnetic state, whose order, uneven filling of the orbitals or slight distortion can give a site a gradient or an asymmetry that the structure's symmetry forbids. Where it makes a site's atoms differ, the largest is given. An NQR line leaves out the hyperfine field of that order, which would split it."], "caution": "Some of these results are doubtful; see the notes after them.", "values": {"sites": {"Ni1": {"Vzz_1e21_V_per_m2": -0.88, "asymmetry": 0.0, "isotope": "61Ni", "quadrupole_coupling_size_MHz": 3.44, "highest_NQR_line_MHz": 1.72}, "Ni2": {"Vzz_1e21_V_per_m2": -4.09, "asymmetry": 0.0, "isotope": "61Ni", "quadrupole_coupling_size_MHz": 16.0, "highest_NQR_line_MHz": 8.01}, "Ni3": {"Vzz_1e21_V_per_m2": -3.88, "asymmetry": 0.0, "isotope": "61Ni", "quadrupole_coupling_size_MHz": 15.2, "highest_NQR_line_MHz": 7.6}, "Ni4": {"Vzz_1e21_V_per_m2": -2.52, "asymmetry": 0.0, "isotope": "61Ni", "quadrupole_coupling_size_MHz": 9.88, "highest_NQR_line_MHz": 4.94}, "Ni5": {"Vzz_1e21_V_per_m2": -4.01, "asymmetry": 0.08, "isotope": "61Ni", "quadrupole_coupling_size_MHz": 15.7, "highest_NQR_line_MHz": 7.86}, "Ga": {"Vzz_1e21_V_per_m2": -0.02}, "Sn1": {"Vzz_1e21_V_per_m2": 0.18, "asymmetry": 0.0}, "Sn2": {"Vzz_1e21_V_per_m2": 1.21, "asymmetry": 0.0}}}, "structure": {"cell": {"a": 3.662, "c": 14.536}, "sites": [["Ni", "1a", 0, 0, 0], ["Ni", "1b", 0, 0, 0.5], ["Ni", "2g", 0, 0, 0.2447], ["Ni", "4i", 0, 0.5, 0.1155], ["Ni", "4i", 0, 0.5, 0.3721], ["Ga", "1c", 0.5, 0.5, 0], ["Sn", "1d", 0.5, 0.5, 0.5], ["Sn", "2h", 0.5, 0.5, 0.244]], "relaxed_in": "r²SCAN", "starting_structure": "a calculated one from the Alexandria database"}, "ground_state": {"method": "r²SCAN", "program": "our DFT code", "energy_above_hull_meV_per_atom": 8, "magnetic_order": "ferromagnetic", "kind_of_order_is_decided_in_this_method": false}, "notes_on_the_results": {"notes": ["At Ga, a coarser mesh of k-points changes the gradient by 51%.", "By Löwdin's projections, Ga's p orbital along the axis of Vzz holds 0.86 electrons, and the two across it 0.88 each on average. These counts move charge from anions to cations, so they compare only between sites with like neighbours, and to about 0.03 electron. In our tests an imbalance of under 0.2 electron followed the gradient poorly.", "The gradient at Ni1, Ni2, Ni3, Ni4 and Ni5 is less sure than the known error says. In our repeats of gradients over 0.3 × 10²¹ V/m² that passed our other checks, our DFT code's and VASP's sizes differed by over a quarter at 17 of 48 sites of Ni and 12 of 44 of Ir, against 4% of all others.", "At Ni1, Ni2, Ni3, Ni4, Ni5, Sn1 and Sn2, a coarser mesh of k-points may change the gradient by up to a quarter, or by 0.04 × 10²¹ V/m² where it is small.", "At Ga the asymmetry comes out as 0.00, with Vzz along c, and 69Ga's coupling and highest NQR line as 0.09 and 0.045 MHz. Only Vzz is given as a value, and it shows only that the gradient is near zero, since in a metal so small a one may be mostly the k-mesh's noise.", "The remaining notes are on the crystal's structure and ground state.", "The magnetic order is undecided, since the lowest states are too close to rank with confidence. DFT often gives a metal weak moments that the real one lacks, so this one's may not be real."]}, "run_times": {"this_property": ["Our DFT code, r²SCAN single point with electric field gradients, 2 runs (16 atoms, spin-polarised): 74 s (484 k-points) and 2.2 min (972 k-points) on 16 vCPUs (AMD EPYC).", "Our DFT code, r²SCAN single point (16 atoms, 1,296 k-points, spin-polarised): 2.7 min on 16 vCPUs (AMD EPYC).", "Together these used 98 vCPU-minutes."]}}